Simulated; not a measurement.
{"formula": "Li7N2H", "space_group": "R-3m", "property": "refractive index and optical absorption", "method": {"name": "r²SCAN by independent particles, moved to HSE06's gap, without excitons, local fields, phonons or spin–orbit coupling", "program": "dft", "known_error": "In our tests on 54 crystals with direct gaps over 1.2 eV, it missed the refractive index measured below the gap by 3% on average, while Abbe numbers were about a quarter too high, and absorption near the edge was often only half the measured."}, "notes": ["The onsets share the error of HSE06's gap. In our tests on 150 semiconductors to which it gave 1 to 4 eV, HSE06 missed the measured gap by 0.3 eV on average, and was up to about 1 eV too narrow in ionic ones.", "Coordinates of k are in the reciprocal axes of the conventional cell.", "The remaining notes are on the crystal's structure and ground state.", "The gap in r²SCAN is typically 20 to 30% too narrow, by our tests."], "structure": {"cell": {"a": 3.541, "c": 29.356}, "sites": [["Li", "3a", 0, 0, 0], ["Li", "6c", 0, 0, 0.1302], ["Li", "6c", 0, 0, 0.2757], ["Li", "6c", 0, 0, 0.4075], ["N", "6c", 0, 0, 0.0657], ["H", "3b", 0, 0, 0.5]], "relaxed_in": "r²SCAN", "starting_structure": "a calculated one from the Alexandria database"}, "values": {"refractive_index_at_long_wavelengths": 2.1, "electronic_permittivity": 4.4, "refractive_index_at_589_nm": 2.32, "refractive_index_at_589_nm_by_polarisation": {"across c": 2.31, "along c": 2.34}, "birefringence_at_long_wavelengths": 0.082, "birefringence_at_589_nm": 0.027, "abbe_number": null, "onset_of_direct_absorption_at_1_per_μm_eV": 2.44, "onset_above_band_gap_eV": 0.77, "onset_of_direct_absorption_at_10_per_μm_eV": 2.83, "direct_absorption_at_589_nm_per_μm": 0, "efficiency_of_an_ideal_solar_cell_0.5_μm_thick_by_direct_absorption_percent": 8.5}, "ground_state": {"method": "r²SCAN", "program": "dft", "energy_above_hull_meV_per_atom": 35, "magnetic_order": "none"}, "notes_on_the_results": {"notes": ["Every transition is moved up by 0.51 eV, which makes the least direct gap 2.43 eV, as in HSE06. The band gap in HSE06 is 1.66 eV, and without phonons nothing is absorbed between the two.", "The transition across r²SCAN's least direct gap, at the zone-boundary point k = (0, 0.5, 1), is weak: its Kane energy 2|p|²/m is 0.73 eV, as a mean over polarisations (0.98 across c and 0.22 along c). The first transition at that point whose mean Kane energy is 1 eV or more lies 0.92 eV higher.", "Some polarisation reaches 1 per μm at 2.43 eV, and at 2.54 eV all of them do, a spread of 0.11 eV. By axis, it is first reached at 2.43 eV across c and 2.54 eV along c.", "Up to 9 eV, the mean ε₂, smoothed by 0.1 eV, has peaks of 6.7 at 4.3 eV and 4.0 at 5.7 eV.", "The mean index rises by 0.3306 from 656 to 486 nm, for an Abbe number of 4.0, which doesn't count, since the crystal absorbs at or near those wavelengths.", "Sunlight (AM1.5G) offers 23.6 mA/cm² above the band gap of 1.66 eV, of which a film 500 nm thick on a mirror, with no reflection at its front, absorbs 6.9 by direct transitions. With only the radiative loss of a perfect absorber with that gap, a film's efficiency would be 8.5%. With so indirect a gap a real film also absorbs with a phonon's help, as silicon does, and could be far more efficient."]}, "run_times": {"this_property": ["HSE06 single point with band energies (10 atoms, 169 k-points, bands at 4 k-points): 12 s on 16 vCPUs (Intel Xeon).", "r²SCAN single point with independent-particle optics (10 atoms, 169 k-points, 42 bands, k·p interpolation between the k-points): 19 s on 4 vCPUs (Intel Xeon).", "r²SCAN single point with independent-particle optics (10 atoms, 169 k-points, 1 k-point for the optics, 14 empty bands): 3 s on 4 vCPUs (AMD EPYC).", "Together these used 4.7 vCPU-minutes."]}}